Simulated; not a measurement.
{"formula": "Ba2Ga2SiO7", "space_group": "P2_1", "property": "large polarons", "method": {"name": "r²SCAN, by Fröhlich's model and Feynman's solution of it, from the band masses, the Born charges and the vibrations at Γ", "program": "dft", "known_error": "In our tests on six simple semiconductors and halides, the electrons' coupling lay within 20% of the value that follows from measurements in five (listed by Devreese, arXiv:cond-mat/0004497) and was half of it in CuCl (whose measured phonon we took from memory), and holes, edges of d or f bands and compounds of Pb, Bi or Po weren't tested."}, "notes": ["Masses are in electron masses, at the polar phonons' energy from each band edge, and α is the Fröhlich coupling. The model leaves out short-range forces, which can trap a carrier whatever its α.", "Here k is in the reciprocal vectors of the cell that is given.", "The remaining notes are on the crystal's structure and ground state.", "The gap in r²SCAN is typically 20 to 30% too narrow, by our tests."], "caution": "Some of these results are doubtful; see the notes after them.", "values": {"electron_frohlich_coupling": 2.24, "electron_polaron_binding_meV": 121, "electron_polaron_mass_m_e": 0.64, "hole_frohlich_coupling": 11.9, "hole_polaron_binding_meV": null, "hole_polaron_mass_m_e": null, "mean_longitudinal_polar_phonon_meV": 53}, "structure": {"cell": {"a": 5.602, "b": 8.142, "c": 8.146, "beta": 89.99}, "sites": [["Ba", "2a", 0.0022, 0, 0.0919], ["Ba", "2a", 0.0144, 0.6757, 0.4176], ["Ga", "2a", 0.4751, 0.4773, 0.6082], ["Ga", "2a", 0.4994, 0.3354, 0.2456], ["Si", "2a", 0.4616, 0.1953, 0.8902], ["O", "2a", 0.2064, 0.9796, 0.3869], ["O", "2a", 0.2531, 0.6953, 0.1038], ["O", "2a", 0.3129, 0.6654, 0.6808], ["O", "2a", 0.318, 0.4144, 0.4157], ["O", "2a", 0.3307, 0.2518, 0.0647], ["O", "2a", 0.3386, 0.0158, 0.8441], ["O", "2a", 0.3494, 0.3217, 0.7543]], "relaxed_in": "r²SCAN", "starting_structure": "a guess, made by putting other elements into another crystal's structure, and relaxing or resizing it with learned potentials"}, "ground_state": {"method": "r²SCAN", "program": "dft", "energy_above_hull_meV_per_atom": 0, "magnetic_order": "none"}, "notes_on_the_results": {"notes": ["ε∞ is 3.09 and ε₀ is 8.56, and 1/ε∞ − 1/ε₀, as a mean over directions, is 0.206. The longitudinal polar modes that screen most lie between 23 and 117 meV. One mean stands for them only roughly.", "Electrons, at Γ: the conductivity mass is 0.42, and α uses ⟨√m⟩² = 0.42. Summed over the polar modes, α is 2.24, and with a mean phonon of 53 meV the length √(ħ/2mω) is 13.2 Å. The polaron is bound by 121 meV, and its mass is 0.64.", "Holes, at the zone-boundary point k = (0.5, 0, 0.5): the conductivity mass is 6.9, and α uses ⟨√m⟩² = 12. Summed over the polar modes, α is 11.88, and with a mean phonon of 52 meV the length √(ħ/2mω) is 2.5 Å. The polaron is bound by 929 meV, and its mass is 25000. With the band's anisotropy, the coupling is taken to add to the polaron's mass as α = 21.30 would in a round band. By direction and band, the masses run from about 2.1 to 90 or more, so one mass stands for them only roughly. The polaron's binding and mass count as no value, since so strongly coupled a carrier may well trap itself and hop, which a large polaron's model doesn't describe. At Γ the valence bands are within 0.02 eV of this edge, which a parabola with that conductivity mass wouldn't be, so the holes' values are rough."]}, "run_times": {"this_property": ["r²SCAN DFPT Γ-point phonons, permittivity and Born charges with their ground state (24 atoms, 24 k-points, further k-points of its own for the field's response): 75 s on 16 vCPUs (AMD EPYC).", "r²SCAN single point with band energies, 2 runs (24 atoms, 24 k-points, bands at 105 k-points): 26 to 30 s each on 16 vCPUs (AMD EPYC).", "Together these used 35 vCPU-minutes."]}}